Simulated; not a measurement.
{"formula": "Tl2ReCl6", "space_group": "Fm-3m", "property": "band gap", "method": {"name": "HSE06, without phonons or spin–orbit coupling", "program": "dft", "known_error": "In our one test on a magnet of a 4d or 5d metal HSE06's gap was about 2 eV wider than the measured one, and in 44 magnetic insulators of 3d metals it missed by 0.7 eV on average."}, "notes": ["Whether the gap is direct is judged in the zone of the magnetic cell, which is twice as large as the crystal's primitive cell and folds its bands.", "Excitations within a partly filled d shell can absorb light far below this gap.", "Spin–orbit coupling, which is left out, may change this gap.", "The remaining notes are on the crystal's structure and ground state.", "The magnetic orders were compared without spin–orbit coupling, which is strong on Re, and can change which is lowest.", "r²SCAN+rVV10 can choose the wrong magnetic order, or give one to a crystal that really has none."], "caution": "The crystal's structure or ground state is in some doubt; see the notes after the results.", "values": {"band_gap_eV": 2.67, "gap_type": "indirect", "least_direct_gap_eV": 3.03, "band_gap_with_spin_orbit_eV": null}, "structure": {"cell": {"a": 9.74}, "sites": [["Tl", "8c", 0.25, 0.25, 0.25], ["Re", "4a", 0, 0, 0], ["Cl", "24e", 0.2419, 0, 0]], "relaxed_in": "r²SCAN+rVV10", "starting_structure": "a calculated one, made by putting other elements into a structure from the Materials Project or the Crystallography Open Database and relaxing it with the learned potential PET-OMat"}, "ground_state": {"method": "r²SCAN+rVV10", "program": "dft", "energy_above_hull_meV_per_atom": 0, "band_gap_eV": 1.6, "band_gap_with_spin_orbit_eV": 1.52, "magnetic_order": "antiferromagnetic"}, "notes_on_the_results": {"notes": ["HSE06 with spin–orbit coupling isn't set up here for magnets. The change that the coupling makes in r²SCAN+rVV10 would leave a gap of 2.59 eV, but what it does to this partly filled shell there needn't hold in HSE06.", "The remaining notes are on the crystal's structure and ground state.", "In its magnetic order, a distortion strains the crystal by up to 0.2%, which is averaged out in the structure that is given."]}, "run_times": {"this_property": ["HSE06 single point with band energies (18 atoms, 3×3×3 k-mesh, bands at 6 k-points, spin-polarised): 54 s on 16 vCPUs (Intel Xeon)."]}}